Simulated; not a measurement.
{"property": "hyperfine couplings of a paramagnetic defect, as ESR and ENDOR would see them", "host": "α-quartz SiO₂", "formula": "SiO2", "defect": "Hf on a site of Si next to a vacancy of O", "symbol": "Hf_Si–v_O", "charge": 1, "spin_S": "1/2", "method": "Every coupling is calculated by DFT, and not measured, in the plane-wave PAW program VASP 6.6.1 (a patched build), with the tensors as in Szász, Hornos, Marsman and Gali (Phys. Rev. B 88, 075202). Each is under its method's name: the screened hybrid HSE06; DD-PBE0, an unscreened hybrid with a share of 1/ε∞ = 0.417 of exact exchange (with ε∞ from r²SCAN in our DFT code); the meta-GGA r²SCAN; or the GGA PBEsol. With less exact exchange a trapped carrier tends to spread further. The cell has 144 sites, on r²SCAN's lattice from our DFT code, with the Γ point alone, a cutoff of 400 eV and the PAW files Hf_sv, O and Si_GW. The starting structure and the spin came from an earlier search over sites, shapes and spins, in r²SCAN and HSE06 in our DFT code. HSE06 relaxed it at that spin, aiming at forces under 0.05 eV/Å. Each method was then made self-consistent at that one structure and spin, from HSE06's orbitals. The contact term includes VASP's perturbative term for the core's polarisation at O, which VASP finds with a GGA's potential in every method. It leaves out the frozen core's polarisation at Hf and Si. No quadrupole coupling is given for Hf, as the field gradient there depends too much on the PAW file or on spin–orbit coupling. The calculation is scalar-relativistic, with no spin–orbit coupling, and so has no g shift and no orbital term. It has no vibrations either. Nuclear spins, moments and abundances are from EasySpin's table, after Stone (IAEA INDC(NDS)-0658 and 0650).", "lab_check": "For nuclei other than transition-metal guests' own, the method passed its check against 73 measured couplings of 45 centres: HSE06's median error in a coupling's size was 7%, with 65 within 30%. DD-PBE0's was 7%, r²SCAN's 10% and PBEsol's 19%. HSE06's median error in 16 measured quadrupole couplings' sizes was 8%, and 58 of 71 centres had the point group of their source's model. Signs weren't checked, and many of the measured values were read from abstracts or from others' tables. Another 8 measured centres have no finished calculation.", "known_error": "In tests in HSE06 on a few centres, the largest coupling of the atom with the most spin changed by up to 7% in a cell twice as large (5 centres, in SiC, AlN, Si₃N₄ and HfO₂), by up to 3% with a higher cutoff and finer grids (9 centres), and by under 1% when relaxed further (10). In the first two of those tests, weaker couplings changed by up to 11% and 6%. All of those were at the Γ point. For five more centres in smaller cells of InGaZnO₄, In₂O₃ and ZnO, three of them at a mean-value point, the higher cutoff and finer grids changed none by over 4%. In narrower gaps the spin reaches further, and the errors are larger: for Se⁺ in Si, in PBEsol, 512 sites on a mesh changed the nearest Si's coupling by about 20%, and a weaker one by over a factor of two. Each PAW file was tested on a few small radicals or free ions, against all-electron X2C in PySCF in the same functional, with the coupling's operator by our own code. Each isotope below has VASP's error in a for the worst test with s-like spin, and for the worst with pure p or d spin, whose a comes from polarisation alone, where there was such a test. Those errors are percentages of the all-electron HSE06 value, and a positive one lies on the side away from zero. With p or d spin, much of r²SCAN's and PBEsol's difference from HSE06 in a is this error in the core's treatment, so b and the atoms' spins compare the functionals more fairly. The field gradients weren't tested in that way. Quadrupole couplings of B, Zn, Ga, Ge and In may be somewhat off. Searching 61 defects again, with three times the random moves, found a lower state at 7 of their 183 stable charges (4%).", "definitions": "Couplings are for H = S·A·I, with the state's whole spin S, and include the sign of the isotope's magnetic moment. The isotropic part a is the contact term. The axial part b is half of the dipolar principal value of largest size, so an axial tensor has a + 2b along its axis and a − b across it. At g = 2, 28.0 MHz splits a line by 1 mT. Vzz is the electric field gradient's principal value of largest size, and η is |Vxx − Vyy|/|Vzz|. In the methods other than HSE06, b and Vzz are from the principal values whose axes lie nearest to HSE06's. An atom's spin is the net spin, in electrons, of all the space that is nearer to it than to any other atom, so a vacancy's is shared among its neighbours. The parts by angular momentum are those within its PAW sphere, which misses much of a diffuse orbital and can take in some of a neighbour's. Places are in Å from the defect's middle. They and the axes are in the Cartesian frame of the primitive cell below. A small v is a vacancy.", "notes": ["In the search this charge was never the lowest, at any Fermi level in the gap, so it would be seen only out of equilibrium, as after light or irradiation."], "structure_in_HSE06": {"in_words": "One Hf lies 0.35 Å from a 4-fold site of Si, with 3 O at 1.88 Å. A 2-fold site of O is empty, 1.31 Å from the Hf.", "atoms_as_element_x_y_z_spin": ["Hf 0.29 -0.53 0.25 0.29", "Si -1.34 1.26 -1.56 0.44", "O 0.38 -1.97 -0.96 0.00", "O -0.85 -1.19 1.59 0.00", "O 1.96 -0.44 1.10 0.01"]}, "spin_on_all_atoms_by_element": {"HSE06": {"Hf": 0.29, "O": 0.27, "Si": 0.45}, "DD-PBE0": {"Hf": 0.29, "O": 0.26, "Si": 0.46}, "r²SCAN": {"Hf": 0.28, "O": 0.28, "Si": 0.44}, "PBEsol": {"Hf": 0.28, "O": 0.3, "Si": 0.42}}, "isotopes": {"¹⁷⁷Hf": {"I": "7/2", "γ/2π_MHz/T": 1.728, "Q_barn": 3.37, "natural_abundance_percent": 18.6, "tests_on_radicals": {"with pure d spin": "none", "with s-like spin": {"all_electron_a_in_HSE06_MHz": 511, "VASP's_error_percent": {"HSE06": 10, "r²SCAN": 10, "PBEsol": 12}}, "VASP's_error_in_b_in_HSE06_percent": -7}}, "²⁹Si": {"I": "1/2", "γ/2π_MHz/T": -8.465, "natural_abundance_percent": 4.6832, "tests_on_radicals": {"with s-like spin": {"all_electron_a_in_HSE06_MHz": -416, "VASP's_error_percent": {"HSE06": 1, "r²SCAN": -5, "PBEsol": 2}}, "with pure p spin": {"all_electron_a_in_HSE06_MHz": -145, "VASP's_error_percent": {"HSE06": 3, "r²SCAN": -15, "PBEsol": 8}}, "VASP's_error_in_b_in_HSE06_percent": -1}}, "¹⁷O": {"I": "5/2", "γ/2π_MHz/T": -5.774, "Q_barn": -0.0256, "natural_abundance_percent": 0.038, "tests_on_radicals": {"with s-like spin": {"all_electron_a_in_HSE06_MHz": -275, "VASP's_error_percent": {"HSE06": 3, "r²SCAN": 15, "PBEsol": 6}}, "with pure p spin": {"all_electron_a_in_HSE06_MHz": -58.8, "VASP's_error_percent": {"HSE06": 5, "r²SCAN": 69, "PBEsol": 19}}, "VASP's_error_in_b_in_HSE06_percent": 2}}}, "about_the_shells": "No symmetry was imposed on the runs. The approximate point group has those of the crystal's operations that keep the nearby atoms within 0.07 Å (0.2 Å in a flexible network, if its bonds match), and the main spins and their couplings within 15%, in HSE06 or on a mesh if one was run. Spins and tensors are averaged over it, since the supercell and its k-point often have less symmetry than the defect. Where they split like nuclei by more than that, the group found is too low. A shell is the nuclei of one element that lie about as far from the defect's middle and whose principal values match within about 5% of the largest, by symmetry or by chance. Its values are their mean, and its place, neighbours and axis are those of one of them. Only the defect's own atoms, those with the most spin and the most strongly coupled are given, and none that lies nearly as close to the defect's image in the next cell. The values are for one frozen structure, whose spin can be gathered on fewer atoms than ESR finds. A real centre that hops or tunnels between like distortions shows their average, and one on another of the host's sites may differ.", "approximate_point_group": "C1", "shells": [{"nucleus": "¹⁷⁷Hf", "count": 1, "role": "the defect's own", "place_Å": "0.29 -0.53 0.25", "from_the_nearest_atom_with_the_most_spin_Å": 3.02, "neighbours": "3 O at 1.88 Å", "spin_on_each_atom": {"HSE06": 0.286, "DD-PBE0": 0.288, "r²SCAN": 0.284, "PBEsol": 0.284}, "spin_in_its_sphere_in_HSE06": {"s": 0.009, "p": 0.015, "d": 0.088}, "isotropic_a_MHz": {"HSE06": 381, "DD-PBE0": 389, "r²SCAN": 382, "PBEsol": 383}, "axial_b_MHz": {"HSE06": 25.8, "DD-PBE0": 25.8, "r²SCAN": 24.8, "PBEsol": 26.0}, "principal_values_in_HSE06_MHz": [433, 356, 355], "axis_of_b_in_HSE06": "-0.48 0.70 -0.53"}, {"nucleus": "²⁹Si", "count": 1, "role": "the one with the most spin in HSE06", "place_Å": "-1.34 1.26 -1.56", "neighbours": "3 O at 1.58 to 1.59 Å", "spin_on_each_atom": {"HSE06": 0.437, "DD-PBE0": 0.448, "r²SCAN": 0.43, "PBEsol": 0.409}, "spin_in_its_sphere_in_HSE06": {"s": 0.039, "p": 0.078, "d": 0.035}, "isotropic_a_MHz": {"HSE06": -345, "DD-PBE0": -344, "r²SCAN": -360, "PBEsol": -345}, "axial_b_MHz": {"HSE06": -30.3, "DD-PBE0": -31.6, "r²SCAN": -29.9, "PBEsol": -27.0}, "principal_values_in_HSE06_MHz": [-405, -315, -314], "axis_of_b_in_HSE06": "0.63 -0.40 0.67"}, {"nucleus": "¹⁷O", "count": 1, "place_Å": "-2.14 -0.04 -2.02", "from_the_nearest_atom_with_the_most_spin_Å": 1.59, "neighbours": "2 Si at 1.59 to 1.65 Å", "spin_on_each_atom": {"HSE06": 0.078, "DD-PBE0": 0.077, "r²SCAN": 0.078, "PBEsol": 0.08}, "spin_in_its_sphere_in_HSE06": {"s": 0.007, "p": 0.058}, "isotropic_a_MHz": {"HSE06": -57.0, "DD-PBE0": -59.8, "r²SCAN": -60.5, "PBEsol": -52.7}, "core's_part_of_a_in_HSE06_MHz": 9.33, "axial_b_MHz": {"HSE06": -12.6, "DD-PBE0": -12.5, "r²SCAN": -12.9, "PBEsol": -12.3}, "principal_values_in_HSE06_MHz": [-82.1, -44.7, -44.1], "axis_of_b_in_HSE06": "0.80 0.04 0.60", "quadrupole_coupling_eQVzz/h_MHz": {"HSE06": -5.17, "DD-PBE0": -5.27, "r²SCAN": -4.93, "PBEsol": -4.88}, "η_in_HSE06": 0.14}, {"nucleus": "¹⁷O", "count": 1, "place_Å": "-0.34 1.81 -2.65", "from_the_nearest_atom_with_the_most_spin_Å": 1.59, "neighbours": "2 Si at 1.59 to 1.64 Å", "spin_on_each_atom": {"HSE06": 0.065, "DD-PBE0": 0.063, "r²SCAN": 0.067, "PBEsol": 0.068}, "spin_in_its_sphere_in_HSE06": {"s": 0.006, "p": 0.045}, "isotropic_a_MHz": {"HSE06": -52.6, "DD-PBE0": -54.3, "r²SCAN": -56.6, "PBEsol": -50.2}, "core's_part_of_a_in_HSE06_MHz": 6.96, "axial_b_MHz": {"HSE06": -9.78, "DD-PBE0": -9.61, "r²SCAN": -10.4, "PBEsol": -9.83}, "principal_values_in_HSE06_MHz": [-72.2, -43.1, -42.6], "axis_of_b_in_HSE06": "0.21 -0.37 0.90", "quadrupole_coupling_eQVzz/h_MHz": {"HSE06": -5.09, "DD-PBE0": -5.19, "r²SCAN": -4.85, "PBEsol": -4.8}, "η_in_HSE06": 0.14}, {"nucleus": "¹⁷O", "count": 1, "place_Å": "-2.19 2.29 -0.71", "from_the_nearest_atom_with_the_most_spin_Å": 1.58, "neighbours": "2 Si at 1.58 to 1.64 Å", "spin_on_each_atom": {"HSE06": 0.072, "DD-PBE0": 0.07, "r²SCAN": 0.074, "PBEsol": 0.076}, "spin_in_its_sphere_in_HSE06": {"s": 0.004, "p": 0.054}, "isotropic_a_MHz": {"HSE06": -34.9, "DD-PBE0": -36.9, "r²SCAN": -38.2, "PBEsol": -32.2}, "core's_part_of_a_in_HSE06_MHz": 9.11, "axial_b_MHz": {"HSE06": -11.9, "DD-PBE0": -11.8, "r²SCAN": -12.5, "PBEsol": -11.8}, "principal_values_in_HSE06_MHz": [-58.7, -23.2, -22.7], "axis_of_b_in_HSE06": "0.73 -0.64 0.26", "quadrupole_coupling_eQVzz/h_MHz": {"HSE06": -5.31, "DD-PBE0": -5.41, "r²SCAN": -5.03, "PBEsol": -5.02}, "η_in_HSE06": 0.38}, {"nucleus": "¹⁷O", "count": 1, "place_Å": "1.96 -0.44 1.10", "from_the_nearest_atom_with_the_most_spin_Å": 4.57, "neighbours": "1 Si at 1.63 Å and 1 Hf at 1.88 Å", "spin_on_each_atom": {"HSE06": 0.015, "DD-PBE0": 0.013, "r²SCAN": 0.016, "PBEsol": 0.019}, "spin_in_its_sphere_in_HSE06": {"s": 0.001, "p": 0.011}, "isotropic_a_MHz": {"HSE06": -3.74, "DD-PBE0": -4.0, "r²SCAN": -4.39, "PBEsol": -3.27}, "core's_part_of_a_in_HSE06_MHz": 1.94, "axial_b_MHz": {"HSE06": -2.53, "DD-PBE0": -2.22, "r²SCAN": -2.82, "PBEsol": -3.05}, "principal_values_in_HSE06_MHz": [-8.79, -1.53, -0.9], "axis_of_b_in_HSE06": "0.71 0.69 0.14", "quadrupole_coupling_eQVzz/h_MHz": {"HSE06": -2.9, "DD-PBE0": -3.0, "r²SCAN": -2.66, "PBEsol": -2.62}, "η_in_HSE06": 0.37}, {"nucleus": "¹⁷O", "count": 1, "place_Å": "-0.85 -1.19 1.59", "from_the_nearest_atom_with_the_most_spin_Å": 4.02, "neighbours": "1 Si at 1.62 Å and 1 Hf at 1.88 Å", "spin_on_each_atom": {"HSE06": 0.002, "DD-PBE0": 0.002, "r²SCAN": 0.003, "PBEsol": 0.003}, "spin_in_its_sphere_in_HSE06": {"p": -0.002}, "isotropic_a_MHz": {"HSE06": -3.44, "DD-PBE0": -2.91, "r²SCAN": -3.85, "PBEsol": -4.59}, "core's_part_of_a_in_HSE06_MHz": -0.39, "axial_b_MHz": {"HSE06": -0.49, "DD-PBE0": -0.5, "r²SCAN": -0.47, "PBEsol": -0.54}, "principal_values_in_HSE06_MHz": [-4.43, -3.24, -2.65], "axis_of_b_in_HSE06": "-0.65 -0.32 0.69", "quadrupole_coupling_eQVzz/h_MHz": {"HSE06": -3.17, "DD-PBE0": -3.22, "r²SCAN": -2.97, "PBEsol": -2.99}, "η_in_HSE06": 0.36}, {"nucleus": "¹⁷O", "count": 1, "place_Å": "-3.22 -0.60 -4.34", "from_the_nearest_atom_with_the_most_spin_Å": 3.84, "neighbours": "2 Si at 1.60 to 1.62 Å", "spin_on_each_atom": {"HSE06": 0.004, "DD-PBE0": 0.003, "r²SCAN": 0.004, "PBEsol": 0.005}, "spin_in_its_sphere_in_HSE06": {"p": 0.003}, "isotropic_a_MHz": {"HSE06": -2.92, "DD-PBE0": -2.71, "r²SCAN": -3.44, "PBEsol": -3.34}, "core's_part_of_a_in_HSE06_MHz": 0.46, "axial_b_MHz": {"HSE06": -0.71, "DD-PBE0": -0.62, "r²SCAN": -0.8, "PBEsol": -0.92}, "principal_values_in_HSE06_MHz": [-4.33, -2.23, -2.18], "axis_of_b_in_HSE06": "0.17 0.40 0.90", "quadrupole_coupling_eQVzz/h_MHz": {"HSE06": -5.38, "DD-PBE0": -5.47, "r²SCAN": -5.12, "PBEsol": -5.1}, "η_in_HSE06": 0.21}], "agreement_between_methods": {"about": "Each is against HSE06. The overlap is 1 − Σ|s − s′|/Σ(|s| + |s′|) over all atoms, and is 1 where their spins are the same. The counts and the mean are over the shells above that have a principal value of 5 MHz or more in HSE06, and the mean is of the changes' sizes, in the principal value whose axis lies nearest to that of HSE06's largest.", "DD-PBE0": {"overlap_of_the_atoms'_spins": 0.99, "shells_with_the_same_sign_of_a": "6 of 6", "same_strongest_shell": true, "mean_change_in_the_largest_principal_value_percent": 2}, "r²SCAN": {"overlap_of_the_atoms'_spins": 0.99, "shells_with_the_same_sign_of_a": "6 of 6", "same_strongest_shell": true, "mean_change_in_the_largest_principal_value_percent": 6}, "PBEsol": {"overlap_of_the_atoms'_spins": 0.97, "shells_with_the_same_sign_of_a": "6 of 6", "same_strongest_shell": true, "mean_change_in_the_largest_principal_value_percent": 4}}, "host_crystal": {"space_group": "P3_221", "primitive_cell_Å": ["4.9192 0.0000 0.0000", "-2.4596 4.2602 0.0000", "0.0000 0.0000 5.4160"], "supercell_matrix": [[-2, 1, 0], [-2, -3, 0], [2, 1, 2]], "nearest_image_Å": 13}, "run_times": ["a rough start in PBEsol or PBEsol+U, an HSE06 relaxation, and the couplings in HSE06 and then in the three other methods, in VASP (143 atoms): 6,828 s on 16 vCPUs (AMD EPYC)."]}